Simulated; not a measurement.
{"material": "I4/mmm Mn₂Au(103) on P-3m1 PtSe₂(0001)", "family": "joints between two conductors", "design": {"substrate": "PtSe2", "film": "Mn2Au", "fit": 1}, "method": "One abrupt interface between two stoichiometric slabs in vacuum, at 0 K, with the film strained to the substrate. Indices are on the axes of each space group's standard setting. Each crystal was relaxed beforehand in r²SCAN+rVV10 in VASP. The learned potential PET-MAD ranked its faces and endings, and with D3 chose the arrangement, and but for magnetic metals and some other magnets set the film's thinning and inner displacements and each slab's far face, which DFT holds as they are. r²SCAN+rVV10 in our DFT code (PAW, 480 eV, dipole correction) relaxed up to 6 Å on each side of the interface, and the same atoms of each slab alone, for up to three pairs of endings. The values are those of the pair with the highest work of separation less the cost of its two cuts, which is the potential's less what the bare slabs gain in DFT.", "check_against_measurements": {"summary": "The works were compared with published values for 30 pairs. The 6 pairs of solid elements, whose values rest on estimated surface energies, were 0.27 J/m² off (root mean square), but the 24 of a metal on a carbide, nitride or boride, mostly measured as liquid drops and then raised by 28% (the median by which the solid metals' calculated surface energies exceed their liquids' measured surface tensions), were 1.3 J/m² too high on average, and their differences hardly beat predicting none (1.15 against 1.26 J/m²). The work functions of 41 faces, nearly all of elements, were 0.31 eV off, and 0.11 eV too low on average. Works between other compounds, and the distance, are unchecked. About a fifth of the library was added after this comparison: most of its magnets, ordered alloys and semimetals, every crystal of over 24 atoms, and those with Pr, Nd or a noble gas.", "properties": {"work of separation": {"bar": "missed, with an error in a change of 1.18 J/m², against a bar of 0.45 and 1.44 for predicting no change", "least_change_taken_as_resolved": "1.45 J/m²"}, "contact potential": {"bar": "missed, with an error in a change of 0.41 eV, against a bar of 0.30 and 0.82 for predicting no change", "least_change_taken_as_resolved": "0.45 eV"}}}, "warnings": ["r²SCAN often makes a magnetic metal's moments too large, as it may Mn₂Au's.", "Nothing tests how far the two crystals would react in time, or whether this interface could be grown. Other faces, endings or oxygen contents can give very different values."], "caution": "Some of these results are doubtful; see the notes after them.", "substrate": {"formula": "PtSe2", "space_group": "P-3m1", "lattice_lengths_A": [3.73, 3.73, 5.346], "face": "(0001)", "cells_in_the_ending": 1, "outer_planes_before_relaxing": "Se, Pt at 1.3 Å, Se at 2.6 Å", "on_the_relaxed_bare_face": "each element's outermost atom lies at a depth of 0.0 Å for Se and 1.3 Å for Pt", "bare_work_function_eV": 4.95}, "film": {"formula": "Mn2Au", "space_group": "I4/mmm", "lattice_lengths_A": [3.306, 3.306, 8.453], "face": "(103)", "cells_in_the_ending": 1, "outer_planes_before_relaxing": "Mn₂Au, Mn₂Au at 2.2 Å", "on_the_relaxed_bare_face": "each element's outermost atom lies at a depth of 0.0 Å for Mn and 0.1 Å for Au", "space_group_note": "The group is that without the spins. The cell was relaxed in a magnetic order of lower symmetry.", "note": "The lattice lengths are the unstrained crystal's, and the bare levels the strained film's.", "bare_work_function_eV": 4.5}, "fit": "4 cells of Mn₂Au(103) on 7 of PtSe₂(0001), with [010] along [1-100], in 84.4 Å² and 135 atoms; the film is strained by +0.2% and −2.3% in the plane and +1.2% along its normal", "values": {"work_of_separation_J_per_m2": 1.31, "shortest_distance_across_A": 2.46, "contact_potential_eV": -0.45}, "standard_errors": {"contact_potential_eV": 0.18}, "definitions": {"work_of_separation_J_per_m2": "The energy to part the interface into two relaxed slabs, with the film still strained.", "shortest_distance_across_A": "The shortest distance between an atom of the substrate and one of the film.", "contact_potential_eV": "The film's work function less the substrate's, on the bare faces that join.", "standard_errors": "Rough allowances for tied endings, a field in a slab, charge in r²SCAN's bands or a semimetal's gap on the k-mesh. They aren't statistical, and leave out the method's own error."}, "search": ["the learned potential PET-MAD, with D3's dispersion, relaxed 32 placings, and has a work of separation of 2.01 J/m² for this one", "PtSe₂ ends, before relaxing and in one cell of its face, in Se, Pt at 1.3 Å, Se at 2.6 Å", "Mn₂Au ends, before relaxing and in one cell of its face, in Mn₂Au, Mn₂Au at 2.2 Å", "the potential has no spin, and was given V in place of Mn", "in the search, magnetic Mn₂Au kept its bulk's structure throughout"], "other_endings": [], "bonding": "shortest distance across 2.46 Å (Mn–Se, the film's atom first); contacts within 1.17 times their covalent radii and 0.7 Å of both atoms' shortest: Mn–Se 10.7 per nm² at 2.46–2.98 Å, Au–Se 3.6 per nm² at 2.55–2.96 Å", "magnetism": ["bulk Mn₂Au is antiferromagnetic, with 4.0 µB on Mn, which came lowest from 8 collinear starts in VASP's r²SCAN before it was relaxed, by 216 meV for each magnetic atom; longer and non-collinear orders weren't tried, and the real crystal's may differ", "in our DFT code's spheres, which differ from VASP's, its magnetic atoms nearest the interface have 3.8 to 4.1 µB on Mn, against 4.1 to 4.2 µB on Mn at the bare face; inside the slab they have 3.9 to 4.0 µB on Mn", "Mn₂Au's cells are counted as magnetic ones, and its slab's moments needn't cancel", "with spins started as in the bulk, the joined cell has 0.1 µB, and its parts −0.2"], "moments_of_the_structures_atoms_bohr_magnetons": [-0.0, 0.0, 0.0, -0.0, 0.02, -0.0, -0.0, 0.15, -0.01, -0.0, -0.0, -0.0, -0.0, -0.02, 0.0, -0.03, -0.12, 0.02, -0.0, -0.0, 0.0, -0.01, -0.0, 0.0, -0.13, -0.13, -0.01, 0.0, -0.0, -0.0, -0.0, -0.01, -0.0, 0.01, -0.05, -0.02, -0.0, -0.0, -0.0, -0.0, -0.0, -0.0, -0.02, -0.08, -0.02, 0.0, 0.0, 0.0, 0.01, -0.0, 0.0, 0.07, 0.05, 0.03, 0.0, 0.0, -0.0, 0.0, 0.0, -0.0, 0.02, 0.07, 0.01, 4.18, -0.01, -4.1, 3.96, -0.01, -3.93, 3.94, 0.0, -3.95, 3.94, 0.0, -3.92, 3.93, 0.0, -3.93, 3.94, 0.04, -3.82, 4.18, -0.01, -4.1, 3.96, -0.01, -3.93, 3.94, 0.0, -3.94, 3.93, 0.0, -3.92, 3.93, 0.0, -3.98, 3.98, 0.04, -4.0, 4.18, -0.01, -4.09, 3.97, -0.01, -3.93, 3.94, 0.0, -3.95, 3.94, 0.0, -3.9, 3.89, 0.01, -3.94, 3.76, 0.03, -4.06, 4.18, -0.01, -4.1, 3.96, -0.01, -3.93, 3.94, -0.0, -3.95, 3.94, 0.0, -3.92, 3.91, -0.0, -3.95, 3.96, 0.03, -4.08], "structure": {"cell_A": [[0.0, 6.461, 0.0], [-13.056, -3.231, 0.0], [0.0, 0.0, 40.32]], "symbols": "Se Pt Se Se Pt Se Se Pt Se Se Pt Se Se Pt Se Se Pt Se Se Pt Se Se Pt Se Se Pt Se Se Pt Se Se Pt Se Se Pt Se Se Pt Se Se Pt Se Se Pt Se Se Pt Se Se Pt Se Se Pt Se Se Pt Se Se Pt Se Se Pt Se Mn Au Mn Mn Au Mn Mn Au Mn Mn Au Mn Mn Au Mn Mn Au Mn Mn Au Mn Mn Au Mn Mn Au Mn Mn Au Mn Mn Au Mn Mn Au Mn Mn Au Mn Mn Au Mn Mn Au Mn Mn Au Mn Mn Au Mn Mn Au Mn Mn Au Mn Mn Au Mn Mn Au Mn Mn Au Mn Mn Au Mn Mn Au Mn", "substrate_atoms": 63, "positions_from_the_learned_potential_A": [[-9.32, 1.08, 7.06], [-11.19, -0.0, 8.37], [-11.19, 2.15, 9.66], [-9.33, 1.08, 12.36], [-11.19, -0.0, 13.66], [-11.19, 2.15, 14.96], [-9.32, 1.05, 17.5], [-11.18, -0.03, 18.73], [-11.37, 2.3, 20.49], [-5.59, 1.08, 7.06], [-7.46, -0.0, 8.37], [-7.46, 2.15, 9.66], [-5.6, 1.08, 12.36], [-7.46, 0.0, 13.66], [-7.46, 2.15, 14.96], [-5.59, 1.03, 17.53], [-7.46, -0.05, 18.72], [-7.31, 2.33, 20.47], [-7.46, 4.31, 7.06], [-9.32, 3.23, 8.37], [-9.32, -1.08, 9.66], [-7.46, 4.31, 12.36], [-9.33, 3.23, 13.66], [-9.33, -1.08, 14.96], [-7.43, 4.16, 17.41], [-9.32, 3.12, 18.78], [-9.32, -1.12, 19.92], [-1.86, 1.08, 7.06], [-3.72, -0.0, 8.37], [-3.73, 2.15, 9.66], [-1.87, 1.08, 12.36], [-3.73, 0.0, 13.66], [-3.73, 2.15, 14.96], [-1.85, 1.1, 17.5], [-3.75, -0.0, 18.84], [-3.78, 2.16, 20.13], [-3.72, 4.31, 7.06], [-5.59, 3.23, 8.37], [-5.59, -1.08, 9.66], [-3.73, 4.31, 12.36], [-5.6, 3.23, 13.66], [-5.6, -1.08, 14.96], [-3.72, 4.35, 17.51], [-5.58, 3.21, 18.76], [-5.7, -1.12, 20.19], [-11.19, -2.15, 7.06], [-13.05, 3.23, 8.37], [-13.05, -1.08, 9.66], [-11.19, -2.15, 12.36], [0.0, 0.0, 13.66], [-13.06, -1.08, 14.96], [-11.19, -2.3, 17.43], [-13.05, 3.21, 18.77], [-12.96, -1.11, 20.15], [-13.05, 1.08, 7.06], [-1.86, 3.23, 8.37], [-1.86, 5.38, 9.66], [-13.06, 1.08, 12.36], [-1.87, 3.23, 13.66], [-1.87, 5.38, 14.96], [-13.05, 1.04, 17.52], [-1.83, 3.22, 18.83], [-1.8, 5.38, 20.15], [-11.9, -2.56, 33.26], [-9.72, -0.94, 33.24], [-1.0, 2.29, 33.23], [-1.37, 0.67, 31.09], [-12.24, -0.94, 31.07], [-10.05, 3.9, 31.06], [-10.42, -0.94, 28.92], [-1.7, 2.29, 28.9], [-12.57, -2.56, 28.89], [-12.94, -0.94, 26.75], [-10.75, -2.56, 26.73], [-2.04, 0.67, 26.72], [-2.4, 2.29, 24.58], [-0.22, 0.67, 24.56], [-11.09, -0.94, 24.55], [-11.45, -2.56, 22.41], [-2.74, 0.67, 22.4], [-0.55, 2.29, 22.38], [-11.9, 0.67, 33.26], [-9.72, 2.29, 33.24], [-1.0, 5.52, 33.23], [-1.37, 3.9, 31.09], [-12.24, 2.29, 31.07], [-10.05, 0.67, 31.06], [-10.42, 2.29, 28.92], [-1.7, 5.52, 28.9], [-12.57, 0.67, 28.89], [-12.94, 2.29, 26.75], [-10.75, 0.67, 26.73], [-2.04, 3.9, 26.72], [-2.4, 5.52, 24.58], [-0.22, 3.9, 24.56], [-11.09, 2.29, 24.55], [-11.45, 0.67, 22.41], [-2.74, 3.9, 22.4], [-0.55, 5.52, 22.38], [-5.38, -0.94, 33.26], [-3.19, 0.67, 33.24], [-7.53, 0.67, 33.23], [-7.9, -0.94, 31.09], [-5.71, 0.67, 31.07], [-3.52, 5.52, 31.06], [-3.89, 0.67, 28.92], [-8.23, 0.67, 28.9], [-6.04, -0.94, 28.89], [-6.41, 0.67, 26.75], [-4.22, -0.94, 26.73], [-8.56, -0.94, 26.72], [-8.93, 0.67, 24.58], [-6.74, -0.94, 24.56], [-4.56, 0.67, 24.55], [-4.92, -0.94, 22.41], [-9.27, -0.94, 22.4], [-7.08, 0.67, 22.38], [-5.38, 2.29, 33.26], [-3.19, 3.9, 33.24], [-7.53, 3.9, 33.23], [-7.9, 2.29, 31.09], [-5.71, 3.9, 31.07], [-3.52, 2.29, 31.06], [-3.89, 3.9, 28.92], [-8.23, 3.9, 28.9], [-6.04, 2.29, 28.89], [-6.41, 3.9, 26.75], [-4.22, 2.29, 26.73], [-8.56, 2.29, 26.72], [-8.93, 3.9, 24.58], [-6.74, 2.29, 24.56], [-4.56, 3.9, 24.55], [-4.92, 2.29, 22.41], [-9.27, 2.29, 22.4], [-7.08, 3.9, 22.38]], "relaxed_positions_A": [[-9.32, 1.08, 7.06], [-11.19, -0.0, 8.37], [-11.19, 2.15, 9.66], [-9.33, 1.08, 12.36], [-11.19, 0.0, 13.66], [-11.19, 2.15, 14.96], [-9.34, 1.08, 17.51], [-11.19, -0.02, 18.72], [-11.33, 2.32, 20.41], [-5.59, 1.08, 7.06], [-7.46, -0.0, 8.37], [-7.46, 2.15, 9.66], [-5.6, 1.08, 12.36], [-7.46, 0.0, 13.66], [-7.46, 2.15, 14.96], [-5.62, 1.06, 17.46], [-7.46, -0.01, 18.73], [-7.42, 2.27, 20.34], [-7.46, 4.31, 7.06], [-9.32, 3.23, 8.37], [-9.32, -1.08, 9.66], [-7.46, 4.31, 12.36], [-9.33, 3.23, 13.66], [-9.33, -1.08, 14.96], [-7.45, 4.24, 17.43], [-9.33, 3.19, 18.78], [-9.32, -1.08, 19.98], [-1.86, 1.08, 7.06], [-3.72, -0.0, 8.37], [-3.73, 2.15, 9.66], [-1.87, 1.08, 12.36], [-3.73, 0.0, 13.66], [-3.73, 2.15, 14.96], [-1.88, 1.06, 17.42], [-3.75, -0.02, 18.72], [-3.75, 2.12, 20.07], [-3.72, 4.31, 7.06], [-5.59, 3.23, 8.37], [-5.59, -1.08, 9.66], [-3.73, 4.31, 12.36], [-5.6, 3.23, 13.66], [-5.6, -1.08, 14.96], [-3.72, 4.29, 17.43], [-5.59, 3.2, 18.72], [-5.61, -1.1, 20.09], [-11.19, -2.15, 7.06], [-13.05, 3.23, 8.37], [-13.05, -1.08, 9.66], [-11.19, -2.15, 12.36], [0.0, 0.0, 13.66], [-13.06, -1.08, 14.96], [-11.19, -2.27, 17.45], [-13.09, 3.21, 18.75], [-13.05, -1.07, 20.06], [-13.05, 1.08, 7.06], [-1.86, 3.23, 8.37], [-1.86, 5.38, 9.66], [-13.06, 1.08, 12.36], [-1.87, 3.23, 13.66], [-1.87, 5.38, 14.96], [-13.04, 1.07, 17.48], [-1.86, 3.22, 18.72], [-1.89, 5.36, 20.1], [-11.82, -2.56, 33.27], [-9.63, -0.95, 33.26], [-0.92, 2.28, 33.25], [-1.28, 0.67, 31.11], [-12.15, -0.95, 31.09], [-9.96, 3.9, 31.08], [-10.33, -0.95, 28.94], [-1.62, 2.28, 28.92], [-12.48, -2.56, 28.91], [-12.91, -0.94, 26.75], [-10.72, -2.55, 26.76], [-2.0, 0.67, 26.75], [-2.39, 2.29, 24.63], [-0.21, 0.64, 24.58], [-11.12, -0.94, 24.58], [-11.43, -2.56, 22.44], [-2.73, 0.68, 22.52], [-0.56, 2.27, 22.45], [-11.82, 0.67, 33.27], [-9.63, 2.28, 33.26], [-0.92, 5.51, 33.25], [-1.28, 3.9, 31.11], [-12.15, 2.28, 31.09], [-9.96, 0.67, 31.08], [-10.33, 2.28, 28.94], [-1.62, 5.51, 28.92], [-12.48, 0.67, 28.91], [-12.9, 2.28, 26.77], [-10.71, 0.66, 26.77], [-1.99, 3.9, 26.75], [-2.41, 5.52, 24.63], [-0.22, 3.93, 24.55], [-11.08, 2.28, 24.62], [-11.48, 0.64, 22.38], [-2.78, 3.92, 22.53], [-0.56, 5.55, 22.32], [-5.29, -0.95, 33.27], [-3.1, 0.67, 33.26], [-7.44, 0.67, 33.25], [-7.81, -0.95, 31.11], [-5.62, 0.67, 31.09], [-3.44, 5.51, 31.08], [-3.8, 0.67, 28.94], [-8.14, 0.67, 28.92], [-5.96, -0.95, 28.91], [-6.38, 0.67, 26.75], [-4.18, -0.95, 26.76], [-8.52, -0.95, 26.76], [-8.93, 0.64, 24.67], [-6.76, -0.95, 24.56], [-4.58, 0.67, 24.59], [-4.94, -0.94, 22.47], [-9.31, -0.93, 22.53], [-7.06, 0.62, 22.34], [-5.29, 2.28, 33.27], [-3.1, 3.9, 33.26], [-7.44, 3.9, 33.25], [-7.81, 2.28, 31.11], [-5.62, 3.9, 31.09], [-3.44, 2.28, 31.08], [-3.8, 3.9, 28.94], [-8.14, 3.9, 28.92], [-5.96, 2.28, 28.91], [-6.38, 3.9, 26.75], [-4.19, 2.28, 26.76], [-8.52, 2.29, 26.75], [-8.94, 3.91, 24.64], [-6.75, 2.28, 24.55], [-4.58, 3.9, 24.59], [-4.91, 2.29, 22.39], [-9.28, 2.23, 22.6], [-7.1, 3.92, 22.37]], "largest_force_eV_per_A": 0.068}, "notes_on_the_results": {"warnings": ["PtSe₂ has few states at its Fermi level, which its faces, strain or doping can therefore move, and it's calculated without spin–orbit coupling. On this k-mesh its slab shows a gap of 0.36 eV, within which that level is unsure, and the standard errors allow half of it.", "The calculated cell of PtSe₂ differs in shape from its measured one by over 5%, so the fit and the strains may not be the real crystal's."]}, "run_times": ["structure search with the learned potential PET-MAD and D3 (135 atoms): 114 s on 16 vCPUs (AMD EPYC).", "r²SCAN+rVV10 relaxation of a slab in our DFT code (135 atoms): 1,396 s on 60 vCPUs (Intel Xeon).", "r²SCAN+rVV10 single point of a slab in our DFT code (135 atoms): 597 s on 60 vCPUs (Intel Xeon).", "r²SCAN+rVV10 relaxation of a slab in our DFT code, 2 runs (63 to 72 atoms): 55 to 264 s each on 16 vCPUs (AMD EPYC).", "r²SCAN+rVV10 single point of a slab in our DFT code, 2 runs (63 to 72 atoms): 126 to 168 s each on 16 vCPUs (Intel Xeon).", "r²SCAN+rVV10 relaxation of a slab in our DFT code, with no result as it stopped with an error, 2 runs: 353 to 447 s each on 16 vCPUs (AMD EPYC, Intel Xeon)."]}